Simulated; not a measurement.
{"formula": "FeTi3V2(PO4)6", "space_group": "R3", "property": "effective masses", "method": {"name": "r²SCAN+U without spin–orbit coupling or phonons, as the bare bands' conductivity masses, averaged over each edge's carriers at 300 K", "program": "The DFT code and BoltzTraP2 26.3.1"}, "notes": ["A carrier's mass is the harmonic mean over directions.", "The distance to the next band is the least at one k-point, among the states within 0.1 eV of the edge.", "A density-of-states mass is that of one band with both spins which would hold as many carriers.", "The moments are held in their order, which a real crystal may have lost at 300 K. Another order, even of nearly the same energy, can halve or double a heavy mass.", "Values are capped at 50 mₑ. A heavier mass is only rough, and the interpolation's noise can make it far too light.", "These masses can depend strongly on the U, and with the same U two codes differed by a quarter in one of our tests. Real carriers in such a crystal may hop as small polarons, which are left out.", "Coordinates of k are in the reciprocal axes of the conventional cell.", "The remaining notes are on the crystal's structure and ground state.", "In our tests on oxides, the gap in r²SCAN with a U missed measured ones by 0.5 eV on average, and was about as often too wide as too narrow.", "r²SCAN+U can choose the wrong magnetic order, or give one to a crystal that really has none."], "caution": "Some of these results are doubtful; see the notes after them.", "values": {"electron_mass_mₑ": 20, "electron_masses_by_direction_mₑ": {"in the ab plane": 40, "along c": 10}, "electron_density_of_states_mass_mₑ": 6.5, "effective_density_of_conduction_states_at_300_K_per_cm3": 4.2e+20, "conduction_bottom_at": "Γ", "distance_to_the_next_conduction_band_of_its_spin_eV": 0.12, "distance_to_the_conduction_bottom_of_the_other_spin_eV": 0.13, "hole_mass_mₑ": "over 50", "hole_masses_by_direction_mₑ": {"in the ab plane": "over 50", "along c": "over 50"}, "hole_density_of_states_mass_mₑ": 18, "effective_density_of_valence_states_at_300_K_per_cm3": 1.8e+21, "valence_top_at": "zone-boundary point k = (0, 0.5, 1)", "distance_to_the_next_valence_band_of_its_spin_eV": 2.57, "distance_to_the_valence_top_of_the_other_spin_eV": 0.36}, "structure": {"cell": {"a": 8.609, "c": 20.574}, "sites": [["Fe", "3a", 0, 0, -0.0002], ["Ti", "3a", 0, 0, 0.2108], ["Ti", "3a", 0, 0, 0.5025], ["Ti", "3a", 0, 0, 0.715], ["V", "3a", 0, 0, 0.3583], ["V", "3a", 0, 0, 0.8587], ["P", "9b", 0.0372, 0.3701, 0.7716], ["P", "9b", 0.0432, 0.6718, 0.2738], ["O", "9b", -0.0017, 0.8082, 0.6687], ["O", "9b", 0.0043, 0.1904, 0.1651], ["O", "9b", 0.0204, 0.1831, 0.7818], ["O", "9b", 0.0195, 0.838, 0.2807], ["O", "9b", 0.1234, 0.4574, 0.7092], ["O", "9b", 0.1644, 0.6973, 0.2154], ["O", "9b", 0.1627, 0.6941, 0.5954], ["O", "9b", 0.1624, 0.4906, 0.1037]], "relaxed_in": "r²SCAN+U (U = 2.5 eV on Fe, 1.4 eV on Ti and 1 eV on V)", "starting_structure": "a calculated one from the Materials Project"}, "ground_state": {"method": "r²SCAN+U", "program": "dft", "energy_above_hull_meV_per_atom": 24, "magnetic_order": "ferromagnetic", "kind_of_order_is_decided_in_this_method": false}, "notes_on_the_results": {"notes": ["Holes, whose edge lies at the zone-boundary point k = (0, 0.5, 1): 920 mₑ in the ab plane and 450 along c, with a harmonic mean of 680. Their density-of-states mass, that of one band with both spins which would hold as many carriers as all their valleys do, is 17.6 mₑ. At the edge's own wavevector, the next band of its spin lies 2.82 eV lower. Among the states within 0.1 eV of the edge, that vertical distance falls to about 2.57 eV. The other spin's edge lies about 0.36 eV lower.", "The gap of these bands, 0.53 eV, is well under HSE06's, 0.99, but HSE06 can overstate the gaps of such compounds, so either may be the nearer.", "The real crystal may be a metal, without these band edges.", "The remaining notes are on the crystal's structure and ground state.", "The magnetic order is undecided, since the lowest states are too close to rank with confidence."], "on_the_method": {"known_error": "We have no test on magnets or on bands as narrow as its electrons' and holes', whose masses depend strongly on the functional and the U, and whose real carriers often hop as small polarons."}}, "run_times": {"this_property": ["r²SCAN+U single point with band energies, 5 runs (36 atoms, 128 k-points, spin-polarised): from 39 s (bands at 1 k-point) to 5.4 min (bands at 320 k-points) on 16 vCPUs (AMD EPYC), summing to 14 min.", "BoltzTraP2, band interpolation and Boltzmann transport (36 atoms, 16 bands, 50 irreducible k-points): 5 s on 4 vCPUs (AMD EPYC).", "Together these used 3.7 vCPU-hours."]}}